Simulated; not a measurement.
{"step": "SiCH3* → CH3* + Si*", "face": "CsCl-type RuSi(110)", "about": "Part of a network of reactions for the thermal atomic layer deposition of RuSi on itself. The slab was cut from the crystal at rev-vdW-DF2's lattice (a = 2.931 Å), and is 6.3 Å thick, with its lowest 50% of atoms held and Ru and Si outermost. In rev-vdW-DF2 it had the lowest surface energy of 8 endings of 5 low-index faces that aren't polar, each in its smallest cell, at chemical potentials midway between those of the film's equilibria with its two neighbouring solids. In rev-vdW-DF2's tests of this slab with Cl, CO and an adatom, a finer k-mesh than the energies' moved an energy of adsorption by up to 0.03 eV (1.5%), a wider cell (where the site was the same) by 0.02 eV (1.1%), and more held layers by 0.04 eV (2.2%), where the percentages are of those energies' mean size. The film is taken to be this form of the crystal, though it may grow in another, or be amorphous.", "method": "Plane-wave PAW DFT in our DFT code. rev-vdW-DF2 made the structures and vibrations, from starts that learned potentials proposed, and r²SCAN+rVV10, optB88-vdW and RPBE are single points on those structures. optB88-vdW is close kin to rev-vdW-DF2, so their agreement shows little, and RPBE has no dispersion, so it binds large fragments too weakly. A star marks what is adsorbed. Each fragment is alone in its cell on a clean face, where a film that grows is crowded and rough. Energies are electronic, with no zero-point energy unless they say so. The slab is Ru32Si32, with its lowest 32 atoms held, in a cell of 0.97 nm² by 22.5 Å, with a dipole correction. Its k-mesh is 2×2 shifted for structures and 3×3 for energies, which are extrapolated from a Gaussian smearing of 0.2 eV. Each energy had a search for lower electronic states. rev-vdW-DF2's also tested for a magnet, and the other methods have spin only where it found one. Wavenumbers are with the slab held still, so by the reduced mass the stretch of a bond to one of its atoms is too low, by up to about half where that atom is much the lighter. Reactants and products are each at their lowest found, and apart, from runs that aren't among those timed here. Atoms count as bonded within 1.22 times the sum of their covalent radii plus 0.1 Å, and hollows of different stacking aren't told apart.", "search": "The learned potential PET-MAD began 18 scans and 40 guesses with the bonds half made, and refined the lowest, which it also tried at 24 other places. Another learned potential climbed from 32 copies of the lowest tops. DFT tried 4 of the lowest paths, and a lower one may exist. Moves between sites and conformers are taken to be faster than the step. One calculator jumped between all these structures, which is the likely cause of any warning on its trajectory's energy.", "known_errors": ["Against 15 barriers of small molecules on Ru, Rh, Ir and NiAl, derived from measurements (three are those of functionals that match molecular beams, one of them RPBE), the mean absolute error was 0.41 eV (46% of the mean size) in rev-vdW-DF2, 0.50 (55%) in r²SCAN+rVV10, 0.35 (39%) in optB88-vdW and 0.16 (18%) in RPBE. On average rev-vdW-DF2 put the 7 from the gas 0.56 eV (77%) too low, the 5 splittings on the surface 0.29 eV (31%) too low and the 3 recombinations 0.28 eV (22%) too high. In rev-vdW-DF2, 29 differences between them of over 0.2 eV (0.87 on average) were 58% off, and 86% had the right sign. So rev-vdW-DF2 missed our pass mark (0.2 eV and 25%, with differences under 50% off and 85% right in sign). RPBE met it. Trends between faces are barely tested. No measured case had a halogen, a precursor or a large ligand, or was on Mo or a silicide.", "A random 162 steps were searched again on PET-MAD alone, about three times as hard and from another seed. In rev-vdW-DF2 its top was over 0.1 eV lower (about 14% of a typical barrier) in 24, and that much higher in 11. Only 10 of the lower ones were converged saddles that lead to the products, and those were at most 0.5 eV lower.", "As a test of the program alone, VASP made r²SCAN+rVV10 single points on the same structures for 1099 steps of smaller fragments without spin. Its barriers differed from our DFT code's by a mean 0.004 eV (0.6% of their mean size), and by at most 0.03."], "outcome": "The top is a saddle that was converged on DFT's forces, with a negative curvature along its mode. DFT relaxations from its two sides gave the structures before and after it. Those could stop at 0.05 eV/Å, so either may be a shelf and no true minimum.", "top_above_the_reactants_eV": {"rev-vdW-DF2": 1.44, "r²SCAN+rVV10": 1.65, "optB88-vdW": 1.41, "RPBE": 1.68, "range": "0.27 eV, 17% of their mean size (0.24 eV without RPBE)"}, "reaction_energy_eV": {"rev-vdW-DF2": 0.99, "r²SCAN+rVV10": 1.19, "optB88-vdW": 0.97, "RPBE": 1.21, "range": "0.24 eV, 22% of their mean size (0.22 eV without RPBE)", "signs": "agree"}, "rates": {"about": "By transition-state theory, at kT/h over the highest in free energy of the top and the two sides, with no tunnelling, diffusion or count of equivalent paths. Where two fragments meet, a constant is per site, and is to be multiplied by both coverages. The adsorbate's atoms vibrate harmonically on a rigid slab, with imaginary modes and those under 50 cm⁻¹ raised to that, which understates the entropy of what is loosely bound.", "°C": [200, 300, 400], "forward": {"rev-vdW-DF2_zero_point_change_to_the_top_eV": -0.03, "rev-vdW-DF2_prefactor_over_the_top_at_300_°C_per_s": "8.4e+11", "log10_rate_constant_per_s": {"rev-vdW-DF2": [-3.1, -0.5, 1.4], "r²SCAN+rVV10": [-5.4, -2.4, -0.2], "optB88-vdW": [-2.8, -0.2, 1.6], "RPBE": [-5.7, -2.6, -0.4], "range": [2.9, 2.4, 2.0], "range_without_RPBE": [2.6, 2.2, 1.8]}}, "backward": {"rev-vdW-DF2_zero_point_change_to_the_top_eV": -0.01, "rev-vdW-DF2_prefactor_over_the_top_at_300_°C_per_s": "8.2e+11", "log10_rate_constant_per_s": {"rev-vdW-DF2": [7.3, 8.1, 8.6], "r²SCAN+rVV10": [7.1, 7.9, 8.5], "optB88-vdW": [7.4, 8.2, 8.7], "RPBE": [7.1, 7.9, 8.5], "range": [0.3, 0.3, 0.2], "range_without_RPBE": [0.3, 0.3, 0.2]}}}, "in_rev-vdW-DF2": {"apart": {"SiCH3*": "Si to 2 Ru and 1 Si", "CH3*": "C to 1 Ru", "Si*": "Si to 2 Ru and 2 Si"}, "along_the_path": {"before": {"eV_against_the_top_on_the_structures_mesh": -1.48, "parting_C1–Si5_Å": 1.87, "bonded": "Si to 2 Ru and 2 Si"}, "top": {"eV_against_the_top_on_the_structures_mesh": 0.0, "parting_C1–Si5_Å": 2.91, "bonded": "C to 1 Ru; Si to 1 Ru and 1 Si"}, "after": {"eV_against_the_top_on_the_structures_mesh": -0.19, "parting_C1–Si5_Å": 3.81, "bonded": "C to 1 Ru; Si to 2 Ru and 2 Si"}}, "at_the_top": {"bonds_to_the_slab_Å": {"C1–Ru(s)": [2.21], "Si5–Ru(s)": [2.34], "Si5–Si(s)": [2.42]}, "own_bonds_Å": {"C1–H2": 1.1, "C1–H3": 1.1, "C1–H4": 1.1}, "bader_charge_e": 0.16, "bader_charges_e": {"C1": -0.24, "H2": -0.0, "H3": -0.0, "H4": -0.01, "Si5": 0.42}, "work_function_eV": {"clean": 5.14, "with_it": 4.97}, "d_band_centre_of_the_bonded_atoms_when_clean_eV": -1.33, "largest_move_of_a_slab_atom_Å": 0.2, "wavenumbers_cm-1": "40i 103 130 175 190 319 400 669 709 1148 1375 1411 2903 2971 3009", "structure_Å": "C1 0.00 0.00 2.20; H2 -0.38 -1.01 2.42; H3 1.01 0.08 2.64; H4 -0.69 0.70 2.70; Si5 0.50 2.84 1.83; Ru(s) 0.03 0.40 0.03; Si(s) -0.98 2.80 -0.08; Ru(s) 1.83 2.81 -0.10"}}, "run_times": ["a search for a fragment's poses with the learned potential PET-MAD (69 atoms): 155 s on 16 vCPUs (AMD EPYC).", "a search for a step's saddles with the learned potential PET-MAD (69 atoms): 1,302 s on 16 vCPUs (AMD EPYC).", "rev-vdW-DF2 search for a saddle and its ends in our DFT code, with the learned potential PET-MAD choosing the steps, 2 runs (69 atoms): 369 to 833 s each on 16 vCPUs (AMD EPYC).", "rev-vdW-DF2 relaxation of a slab in our DFT code (64 atoms): 22 s on 16 vCPUs (AMD EPYC).", "rev-vdW-DF2 single point on a slab in our DFT code, with a search for lower electronic states, 3 runs (64 to 69 atoms): 13 to 292 s each on 16 vCPUs (AMD EPYC).", "r²SCAN+rVV10 single point on a slab in our DFT code, with a search for lower electronic states, 2 runs (64 to 69 atoms): 57 to 113 s each on 16 vCPUs (AMD EPYC).", "optB88-vdW single point on a slab in our DFT code, with a search for lower electronic states, 2 runs (64 to 69 atoms): 25 to 42 s each on 16 vCPUs (AMD EPYC).", "RPBE single point on a slab in our DFT code, with a search for lower electronic states, 2 runs (64 to 69 atoms): 15 to 43 s each on 16 vCPUs (AMD EPYC).", "searches for saddles and their ends with a learned potential, and not DFT (69 atoms): 20 s on one shared H100.", "rev-vdW-DF2 force constants of an adsorbate by finite differences in our DFT code (69 atoms): 369 s on 16 vCPUs (AMD EPYC)."]}